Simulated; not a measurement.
{"formula": "NiPt2Zn4", "space_group": "R-3m", "property": "optical response and colour of a metal", "method": {"name": "r²SCAN", "program": "dft", "known_error": "In our tests on 21 metals, its reflectance near 633 nm missed the measured one by 4 percentage points in the median, but by 19 to 28 in copper, TiN and AuAl₂, and in an earlier test by 38 in VN."}, "notes": ["The spectrum is that of independent particles, without local fields or spin–orbit coupling. The free electrons' damping isn't calculated, but taken as 0.1 eV. The transitions between bands are smeared by 0.1 eV, and their lifetimes, which would smooth peaks and dips, are left out.", "A reflectance is a flat surface's at normal incidence, and the colour is that of its mirror reflection in daylight. They and ε are means over polarisations. The film is free-standing and has that mean ε, and the sunlight is AM1.5G. The sphere is far smaller than the wavelength, and a value for a range is a mean over photon energy.", "The lowest plasmon is taken as the first energy at which ε₁ rises through zero with an ε₂ under 2, or under 5 if that zero is sharp. The strongest peak of energy loss can lie far higher. Over 8 eV ε₁ often grazes zero, so the plasmon can be many eV wide, and another zero could have counted. Its energy hasn't been tested against measurement."], "values": {"unscreened_plasma_energy_of_free_electrons_eV": 6.11, "least_unscreened_plasma_energy_over_polarisations_eV": 5.64, "polarisation_of_plasmon_and_onset": "across c", "lowest_plasmon_eV": 13.71, "interband_onset_eV": null, "reflectance_percent": {"450 nm": 55, "550 nm": 59, "633 nm": 68, "650 nm": 69}, "permittivity_at_633_nm": {"ε1": -12, "ε2": 15}, "interband_ε2": {"0.5 eV": 92, "0.75 eV": 50, "1 eV": 28, "1.25 eV": 19, "1.5 eV": 24, "2 eV": 13, "3 eV": 10, "5 eV": 5.7}, "plasmonic_quality_−ε1/ε2_at_633_nm": 0.8, "colour_CIELAB": {"L*": 82, "a*": 5, "b*": 6, "C*": 8}, "sunlight_absorbed_by_an_opaque_piece_percent": 31, "daylight_through_a_10_nm_film_percent": 32, "width_of_hyperbolic_range_eV": 0.0, "absorption_of_a_small_sphere_in_water_um2_per_um3": {"400 to 700 nm": 20, "700 to 1350 nm": 4.3}, "mean_interband_ε2_from_800_to_2500_nm": 38}, "structure": {"cell": {"a": 4.224, "c": 19.918}, "sites": [["Ni", "3a", 0, 0, 0], ["Pt", "6c", 0, 0, 0.2555], ["Zn", "6c", 0, 0, 0.128], ["Zn", "6c", 0, 0, 0.3843]], "relaxed_in": "r²SCAN", "starting_structure": "a calculated one from the Alexandria database"}, "ground_state": {"method": "r²SCAN", "program": "dft", "energy_above_hull_meV_per_atom": 55, "magnetic_order": "none"}, "notes_on_the_results": {"notes": ["The free electrons' plasma energy is 6.11 eV (6.3 across c and 5.6 along c). The plasmon is given for light polarised across c, where the crystal conducts best. That polarisation's ε₁ first rises through zero at 7.20 eV, but with an ε₂ of 2.7 that is too damped to count as a plasmon. With such a loss a zero counts only if its width is under a fifth of its energy, and this one's width is 2.04 eV. The lowest zero that is sharp, or has little loss, is the plasmon at 13.71 eV.", "For light polarised across c, the ε₂ of the transitions between bands is already over 1 at 0.3 eV, the lowest energy that is looked at, so no onset is given. A clear window, in which it stays under 1 just above the plasmon, is looked for only where the plasmon lies under 5 eV.", "At 633 nm, depending on the polarisation, it reflects 71% across c and 63% along c, a contrast of 7 points by the unrounded values.", "The absorption of a small sphere of it in water has no strong, clear peak between 0.5 and 5 eV, but rises to 70 μm² per μm³ by 5 eV. The sphere's plasmon needs ε₁ near −3.5 and a small ε₂.", "From 7.20 eV to 7.25 eV, ε₁ is negative for one polarisation and positive for another. But to count as hyperbolic it has to be larger in size than ε₂ in both, and no such range is 0.05 eV wide. Within that stretch it comes nearest at 7.22 eV, where ε is 0.05 + 2.7i across c and −0.07 + 3.0i along c."]}, "run_times": {"this_property": ["r²SCAN single point with independent-particle optics (7 atoms, 700 k-points, 175-point k-mesh for the optics, 100 bands, k·p interpolation between the k-points): 83 s on 4 vCPUs (AMD EPYC)."]}}